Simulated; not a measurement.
{"material": "amorphous Co₆₀P₂₅Zr₁₅", "nominal_atomic_percent": {"Co": 60.0, "P": 25.0, "Zr": 15.0}, "how_its_cells_were_made": "The learned potential PET-OMat-S 1.0 cooled 4 melts of about 100 atoms (starting temperature 1800 to 2100 K) at 20 to 23 K/ps, with its pressure corrected to DFT's, to 45% of their starting temperature, and then to 300 K in a few ps. VASP, in r²SCAN at one k-point, with collinear spin from a ferromagnetic start, then relaxed each glass's atoms and volume at 0 K. So fast a quench leaves more disorder than a real glass has, and the composition may really crystallise or unmix.", "cell": "Number 1 of 4. One cell's values scatter about the glass's.", "atoms_in_the_cell": {"Co": 59, "P": 25, "Zr": 15}, "structure": {"method": "A learned potential's quench, relaxed in r²SCAN by VASP.", "cubic_cell_side_angstrom": 10.748, "positions_angstrom": {"Co": [[7.26, 3.01, 8.65], [2.23, 7.2, 8.21], [5.56, 7.64, 9.36], [4.36, 3.54, 5.57], [1.1, 8.73, 9.95], [5.16, 2.95, 10.15], [3.84, 0.15, 2.33], [8.0, 0.17, 7.3], [3.75, 5.65, 6.68], [5.67, 1.84, 1.82], [5.36, 1.3, 4.39], [1.53, 2.19, 5.23], [7.5, 10.38, 4.99], [2.6, 3.58, 7.22], [9.3, 3.6, 10.55], [1.99, 9.73, 3.98], [6.88, 5.99, 1.77], [3.22, 1.85, 9.09], [5.9, 5.65, 7.97], [4.71, 0.67, 10.72], [8.71, 2.52, 6.66], [6.05, 9.07, 7.14], [9.67, 9.34, 8.27], [1.02, 0.21, 8.91], [5.73, 7.99, 2.92], [7.26, 6.41, 4.19], [7.9, 5.24, 9.33], [3.85, 1.47, 6.59], [10.48, 1.04, 6.94], [3.17, 2.51, 0.81], [4.08, 9.85, 5.6], [0.1, 3.84, 6.66], [9.29, 5.79, 3.01], [9.34, 0.57, 3.16], [4.93, 3.49, 7.9], [4.55, 6.5, 0.61], [5.2, 4.21, 1.45], [8.15, 7.42, 10.51], [6.05, 10.13, 1.52], [6.39, 2.43, 6.39], [10.5, 7.05, 1.09], [0.12, 5.65, 4.96], [2.53, 10.7, 0.19], [0.16, 7.72, 3.48], [8.28, 8.2, 6.47], [4.37, 9.13, 0.27], [10.68, 10.62, 0.72], [5.72, 1.05, 8.45], [7.76, 2.1, 4.53], [1.79, 6.36, 0.13], [1.88, 10.51, 6.4], [10.66, 7.28, 6.85], [6.11, 3.81, 4.02], [1.57, 5.82, 2.92], [8.07, 0.6, 1.05], [2.24, 4.64, 5.09], [5.0, 7.5, 5.36], [9.32, 3.81, 4.43], [0.71, 2.99, 9.02]], "P": [[1.73, 1.67, 7.44], [7.08, 0.52, 3.05], [6.79, 8.46, 4.81], [4.42, 7.51, 7.47], [3.89, 8.63, 3.76], [1.34, 1.71, 10.61], [8.87, 5.56, 0.76], [9.42, 3.77, 8.41], [5.84, 5.07, 10.15], [6.25, 7.99, 0.81], [0.14, 9.71, 2.79], [9.8, 1.9, 1.23], [5.79, 0.31, 6.37], [3.06, 4.99, 1.39], [7.57, 7.22, 8.33], [3.26, 7.65, 10.01], [1.04, 8.99, 7.67], [0.74, 3.81, 3.73], [1.46, 5.51, 7.05], [9.68, 8.93, 10.5], [10.05, 1.76, 4.88], [9.34, 7.17, 4.88], [6.83, 1.61, 10.38], [3.08, 0.75, 4.53], [5.79, 5.32, 5.74]], "Zr": [[0.6, 4.14, 1.09], [1.21, 1.3, 2.63], [4.32, 5.9, 3.52], [3.17, 4.74, 9.42], [3.54, 3.01, 3.25], [2.27, 8.36, 1.75], [8.38, 8.7, 2.37], [9.34, 1.15, 9.37], [10.2, 9.78, 5.41], [7.04, 9.75, 9.7], [7.81, 3.43, 2.06], [10.43, 6.24, 9.2], [3.65, 9.91, 8.47], [2.19, 7.65, 5.51], [8.31, 5.22, 6.53]]}}, "density": {"method": "The volume that VASP's r²SCAN gave after the learned potential's quench.", "known_error": "Against 31 measured amorphous metals it was 3% high on average, and its root-mean-square error in a change was 9%.", "g_per_cm3": 7.52}}